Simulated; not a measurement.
{"material": "amorphous Mg₇₀Cu₂₁Au₉", "nominal_atomic_percent": {"Au": 9.0, "Cu": 21.0, "Mg": 70.0}, "how_its_cells_were_made": "The learned potential PET-MAD-S 1.6 cooled 6 melts of about 100 atoms (starting temperature 1400 to 1600 K) at 15 to 17 K/ps, with its pressure corrected to DFT's, to 45% of their starting temperature, and then to 300 K in a few ps. VASP, in r²SCAN at one k-point, without spin, then relaxed each glass's atoms and volume at 0 K. So fast a quench leaves more disorder than a real glass has, and the composition may really crystallise or unmix.", "cell": "Number 5 of 6. One cell's values scatter about the glass's.", "atoms_in_the_cell": {"Au": 9, "Cu": 21, "Mg": 70}, "structure": {"method": "A learned potential's quench, relaxed in r²SCAN by VASP.", "cubic_cell_side_angstrom": 12.351, "positions_angstrom": {"Au": [[7.99, 4.52, 12.11], [4.43, 6.63, 11.19], [7.37, 10.17, 8.0], [5.39, 3.51, 7.47], [0.06, 10.98, 9.35], [9.48, 12.12, 4.77], [4.27, 11.47, 10.57], [2.38, 2.28, 10.58], [10.02, 1.93, 8.48]], "Cu": [[12.33, 5.97, 11.48], [4.99, 12.08, 3.74], [5.98, 5.6, 5.22], [6.06, 11.5, 0.24], [12.22, 3.07, 2.41], [9.28, 0.99, 10.82], [9.47, 9.17, 0.12], [10.78, 6.79, 6.45], [0.14, 2.28, 7.48], [8.52, 11.58, 0.05], [7.74, 9.12, 3.7], [9.96, 8.8, 9.98], [3.59, 8.61, 7.08], [1.48, 5.69, 4.34], [6.45, 7.05, 3.25], [7.02, 5.64, 7.38], [0.04, 3.54, 12.26], [7.34, 9.53, 1.21], [5.09, 4.91, 3.08], [7.12, 1.04, 4.59], [1.59, 10.33, 7.09]], "Mg": [[10.84, 4.76, 4.25], [5.26, 9.39, 2.91], [11.41, 12.15, 7.02], [1.74, 11.3, 11.54], [2.4, 4.74, 11.91], [10.65, 1.4, 0.71], [5.41, 8.21, 9.03], [7.37, 3.43, 5.57], [4.78, 1.44, 9.09], [6.73, 10.97, 5.38], [11.68, 8.23, 1.08], [4.74, 10.96, 7.82], [1.82, 8.35, 2.95], [3.31, 10.38, 5.01], [5.52, 2.2, 2.83], [1.79, 0.45, 6.1], [6.19, 8.19, 6.09], [3.84, 3.96, 5.14], [7.55, 9.37, 10.79], [0.65, 10.93, 1.88], [4.4, 1.41, 12.17], [0.42, 5.04, 6.82], [0.95, 3.02, 4.87], [11.26, 6.45, 9.04], [9.97, 10.45, 2.52], [10.27, 4.48, 1.23], [2.74, 3.8, 2.4], [0.05, 10.36, 4.82], [2.63, 3.02, 7.73], [6.98, 5.85, 10.0], [1.35, 7.77, 6.12], [10.12, 3.65, 10.68], [9.56, 4.57, 7.51], [4.38, 4.22, 9.88], [6.74, 7.01, 0.45], [9.33, 9.56, 5.76], [2.68, 0.94, 3.42], [7.48, 2.92, 9.37], [7.34, 11.86, 2.51], [1.37, 1.46, 0.75], [5.35, 4.27, 0.42], [0.52, 4.0, 9.62], [2.2, 0.14, 8.88], [4.78, 9.23, 12.03], [8.49, 6.53, 5.11], [7.5, 1.84, 0.23], [0.56, 5.68, 1.82], [7.6, 4.7, 2.59], [12.32, 8.61, 10.62], [9.63, 6.71, 11.54], [7.9, 0.64, 7.18], [8.6, 7.64, 8.08], [12.04, 1.22, 10.26], [11.53, 9.07, 7.67], [4.27, 6.01, 7.34], [11.79, 0.7, 3.59], [3.68, 11.4, 1.48], [11.05, 11.09, 11.81], [4.0, 6.7, 1.64], [9.6, 11.28, 9.17], [9.06, 2.1, 3.14], [3.88, 7.04, 4.56], [4.86, 1.2, 5.98], [2.1, 6.59, 9.35], [10.34, 2.21, 5.81], [11.43, 7.64, 4.08], [9.06, 7.42, 2.21], [6.91, 12.17, 10.16], [2.64, 9.51, 9.4], [2.09, 7.84, 12.24]]}}, "density": {"method": "The volume that VASP's r²SCAN gave after the learned potential's quench.", "known_error": "Against 31 measured amorphous metals it was 3% high on average, and its root-mean-square error in a change was 9%.", "g_per_cm3": 4.24}, "resistivity": {"method": "Calculated by the Kubo–Greenwood formula, in r²SCAN without spin, by our plane-wave PAW DFT code, at 500 eV on a shifted 3×3×3 mesh. The formula's delta function is broadened to a half-width of 0.1 eV at 1/e of its height. The conductivity is averaged over the axes. The structure is VASP's relaxed one, with no thermal motion, so the temperature enters only by the Fermi function. Spin–orbit coupling, localisation beyond the cell, and a real sample's impurities, voids and surfaces are left out.", "known_error": "It narrowly missed our bar on 93 measured amorphous metals with under 40% of Mn, Fe and Co. It was about 10% low on average, and the root-mean-square error of the logarithm was 26% (32% among films), against 53% for one constant. By a split made afterwards, the 71 that are based on transition metals give 21% against 28%, with 83% of clearly different pairs in the right order, where our bar is 85%. All ten that measure over 300 µΩ cm came out at 0.4 to 0.7 of that. Only one of the 93 held nitrogen, and none was a boride or phosphide of an early transition metal.", "cautions": ["Some of these results are doubtful; see the notes after them."], "at_300_k_microohm_cm": 61.0, "at_other_broadenings_microohm_cm": {"0.05 eV": 80.1, "0.2 eV": 65.1, "0.4 eV": 75.0}, "notes_on_the_results": {"cautions": ["In this cell, the program found no broadening at which the conductivity is level at 300 K.", "Halving or doubling the broadening changes it by over a fifth, so it isn't converged.", "Among the 16 checked alloys that were calculated at under 100 µΩ cm, one constant did nearly as well as this method (27% against 24%), and so good a conductor can need a larger cell."]}}, "density_of_states": {"method": "Our sums over the same levels, in r²SCAN without spin, by our plane-wave PAW DFT code, each broadened by exp(−x²/s²) with s = 0.15 eV, and counting both spins.", "known_error": "It wasn't checked against measurements. A measured Sommerfeld coefficient is larger than the bare one, by the electrons' coupling to vibrations and spins.", "at_the_fermi_level_per_ev_and_atom": 0.28}, "run_times": ["r²SCAN ground state and Kubo–Greenwood sums in our DFT code (100 atoms): 206 s on 16 vCPUs (AMD EPYC)."]}